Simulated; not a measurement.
{"formula": "BaBiSbO6", "space_group": "P-31c", "property": "effective masses", "method": {"name": "r²SCAN without spin–orbit coupling or phonons, as the bare bands' conductivity masses, averaged over each edge's carriers at 300 K", "program": "The DFT code and BoltzTraP2 26.3.1", "known_error": "We have no test on bands as narrow as its holes', whose masses depend strongly on the functional, and whose real carriers often hop as small polarons, while in our tests the electrons' masses of 12 semiconductors were 8% off HSE06's."}, "notes": ["A carrier's mass is the harmonic mean over directions.", "The distance to the next band is the least at one k-point, among the states within 0.1 eV of the edge.", "Spin–orbit coupling on its heavy atoms can change the masses markedly.", "Coordinates of k are in the reciprocal axes of the conventional cell.", "The remaining notes are on the crystal's structure and ground state.", "The gap in r²SCAN is typically 20 to 30% too narrow, by our tests."], "structure": {"cell": {"a": 5.469, "c": 11.574}, "sites": [["Ba", "2b", 0, 0, 0], ["Bi", "2c", "1/3", "2/3", 0.25], ["Sb", "2d", "2/3", "1/3", 0.25], ["O", "12i", 0.0149, 0.39, 0.6507]], "relaxed_in": "r²SCAN", "starting_structure": "a calculated one from the Alexandria database"}, "values": {"electron_mass_mₑ": 0.56, "electron_masses_by_direction_mₑ": {"in the ab plane": 0.48, "along c": 0.86}, "electron_density_of_states_mass_mₑ": 0.55, "effective_density_of_conduction_states_at_300_K_per_cm3": 1e+19, "conduction_bottom_at": "Γ", "distance_to_the_next_conduction_band_eV": 0.32, "hole_mass_mₑ": 6.1, "hole_masses_by_direction_mₑ": {"in the ab plane": 8.2, "along c": 4.1}, "hole_density_of_states_mass_mₑ": 13, "effective_density_of_valence_states_at_300_K_per_cm3": 1.2e+21, "valence_top_at": "near k = (0.66, −0.32, 0.46)", "distance_to_the_next_valence_band_eV": 0.0}, "ground_state": {"method": "r²SCAN", "program": "dft", "energy_above_hull_meV_per_atom": 3, "magnetic_order": "none"}, "run_times": {"this_property": ["r²SCAN single point with band energies, 2 runs (18 atoms, 48 k-points): 11 s (bands at 1 k-point) and 17 s (bands at 35 k-points) on 4 vCPUs (AMD EPYC).", "r²SCAN single point with band energies, 4 runs (18 atoms, 48 k-points): from 13 s (bands at 129 k-points) to 31 s (bands at 320 k-points) on 16 vCPUs (AMD EPYC), summing to 90 s.", "BoltzTraP2, band interpolation and Boltzmann transport (18 atoms, 10 bands, 334 irreducible k-points): 5 s on 4 vCPUs (AMD EPYC).", "Together these used 26 vCPU-minutes."]}}